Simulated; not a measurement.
{"formula": "ScMn2GeC", "space_group": "Cmcm", "property": "altermagnetism and spin splitting", "method": {"name": "r²SCAN", "program": "dft", "known_error": "Its classing of a given order agreed with a second analysis for all 137 antiferromagnets in our tests, so it is as sure as the calculated order and structure."}, "notes": ["These values belong to the calculated collinear order, which may well not be the real one, and another order would have others.", "The remaining notes are on the crystal's structure and ground state.", "r²SCAN can give a metal moments that are too large, or that the real one lacks, and can choose the wrong order."], "structure": {"cell": {"a": 3.294, "b": 11.737, "c": 7.133}, "sites": [["Sc", "4c", 0, 0.4746, 0.25], ["Mn", "8f", 0, 0.1548, 0.0494], ["Ge", "4c", 0, 0.75, 0.25], ["C", "4a", 0, 0, 0]], "relaxed_in": "r²SCAN", "starting_structure": "a calculated one from the Alexandria database"}, "values": {"is_altermagnet": false, "largest_spin_moment_within_a_sphere_μB": 2.4, "best_other_order_less_best_altermagnet_meV_per_magnetic_atom": -212}, "ground_state": {"method": "r²SCAN", "program": "dft", "energy_above_hull_meV_per_atom": 94, "magnetic_order": "antiferromagnetic"}, "notes_on_the_results": {"notes": ["In the calculated order, spins are parallel out to 3.29 Å, and opposed in all of the Mn–Mn pairs at 3.70 Å and in none at 4.27 Å. The real crystal's pattern can be another.", "It isn't an altermagnet, since a translation takes one spin's atoms to the other's, which makes the two spins' bands the same at every k-point. Of the orders that were searched, the best altermagnet lies 212 meV per Mn higher. That compares the best order of each sort on the structure and k-points of the search's rougher runs, and so leaves out what each gains by relaxing."]}}